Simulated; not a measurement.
{"series": "Ions by the loss of H from RuH₄₋ₙFₙ, in the gas", "what_changes": "the number of H ligands that F replaces, n", "about": "These values are gathered from the members' own records, and the series may have further members that aren't given here. A pair of members is compared in the methods that have both. The methods disagree on it if two put it in opposite orders, each by more than any stated margin, and it's otherwise too close to tell if one is within that margin. Signs are counted likewise. A percentage is null where the mean size is within the margin. Agreement between methods doesn't show that they're right.", "quantities": [{"quantity": "the threshold at 0 K of dissociative attachment, with the electron on what is lost, in eV", "methods_and_checks": ["A threshold is the least energy that an electron has to bring for the parts at rest, with no barrier or resonance calculated, and a negative one means that the step gives out energy. Single points in PySCF, in a triple-zeta basis with diffuse functions (quadruple zeta for CCSD(T)), on ωB97X-D3(BJ) structures, with a shared spin–orbit shift and, unless the value is vertical, zero-point energy. A member may never have been made. Each ion has the lowest form that any start reached. Other isomers weren't searched for, and may lie lower. Thresholds of attachment aren't checked against measurements."], "members": [{"member": "e⁻ + RuH4 → RuH3 + H⁻", "ωB97M-V": 2.09, "PBE0-D3(BJ)": 2.2, "r²SCAN-D4": 2.2, "B2GP-PLYP-D3(BJ)": 2.43, "CCSD(T)": 2.26}, {"member": "e⁻ + RuH2F2 → RuHF2 + H⁻", "ωB97M-V": 1.61, "PBE0-D3(BJ)": 1.73, "r²SCAN-D4": 1.83, "B2GP-PLYP-D3(BJ)": 1.84, "CCSD(T)": 1.69}, {"member": "e⁻ + RuHF3 → RuF3 + H⁻", "note": "The methods disagree on the spin of RuHF3: the triplet is lower in PBE0-D3(BJ) and r²SCAN-D4, by up to 0.10 eV. The relaxed RuHF3 is taken as the singlet in every method.", "ωB97M-V": 1.55, "PBE0-D3(BJ)": 1.55, "r²SCAN-D4": 1.61, "B2GP-PLYP-D3(BJ)": 1.72, "CCSD(T)": 1.6}], "agreement": {"margin": 0.05, "all methods": {"on_each_member's_sign": {"agree": 3, "disagree": 0}, "on_each_pair's_order": {"agree": 3, "disagree": 0}}, "PBE0-D3(BJ) against ωB97M-V": {"on_each_member's_sign": {"agree": 3, "disagree": 0}, "on_each_pair's_order": {"agree": 3, "disagree": 0}, "mean_difference": 0.0767, "mean_absolute_difference_as_percent_of_the_mean_size": 4.4, "mean_absolute_difference_in_changes_between_members_as_percent_of_their_mean_size": 22.2}, "r²SCAN-D4 against ωB97M-V": {"on_each_member's_sign": {"agree": 3, "disagree": 0}, "on_each_pair's_order": {"agree": 3, "disagree": 0}, "mean_difference": 0.13, "mean_absolute_difference_as_percent_of_the_mean_size": 7.4, "mean_absolute_difference_in_changes_between_members_as_percent_of_their_mean_size": 29.6}, "B2GP-PLYP-D3(BJ) against ωB97M-V": {"on_each_member's_sign": {"agree": 3, "disagree": 0}, "on_each_pair's_order": {"agree": 3, "disagree": 0}, "mean_difference": 0.247, "mean_absolute_difference_as_percent_of_the_mean_size": 14.1, "mean_absolute_difference_in_changes_between_members_as_percent_of_their_mean_size": 31.5}, "CCSD(T) against ωB97M-V": {"on_each_member's_sign": {"agree": 3, "disagree": 0}, "on_each_pair's_order": {"agree": 3, "disagree": 0}, "mean_difference": 0.1, "mean_absolute_difference_as_percent_of_the_mean_size": 5.7, "mean_absolute_difference_in_changes_between_members_as_percent_of_their_mean_size": 22.2}}}, {"quantity": "the threshold at 0 K of dissociative ionisation, in eV", "methods_and_checks": ["A threshold is the least energy that an electron has to bring for the parts at rest, with no barrier or resonance calculated, and a negative one means that the step gives out energy. Single points in PySCF, in a triple-zeta basis with diffuse functions (quadruple zeta for CCSD(T)), on ωB97X-D3(BJ) structures, with a shared spin–orbit shift and, unless the value is vertical, zero-point energy. A member may never have been made. Each ion has the lowest form that any start reached. Other isomers weren't searched for, and may lie lower. The check that follows covers only the members that are marked as within it. On 16 measured thresholds of dissociative ionisation (of halomethanes, three hydrides and three carbonyls), ωB97M-V is off by a mean of 0.25 eV (2.1%), which passes the limit of 3% that was set beforehand, as do its trends."], "members": [{"member": "e⁻ + RuH4 → RuH3⁺ (rearranged) + H + 2 e⁻", "note": "RuH3⁺ has 1 new H–H contact at a bonding distance (0.88 Å). So this value isn't comparable with an intact ion's.", "ωB97M-V": 10.52, "PBE0-D3(BJ)": 10.52, "r²SCAN-D4": 10.86, "B2GP-PLYP-D3(BJ)": 10.67, "CCSD(T)": 10.78}, {"member": "e⁻ + RuH2F2 → RuHF2⁺ + H + 2 e⁻", "ωB97M-V": 12.94, "PBE0-D3(BJ)": 12.86, "r²SCAN-D4": 12.84, "B2GP-PLYP-D3(BJ)": 12.92, "CCSD(T)": 13.06}, {"member": "e⁻ + RuHF3 → RuF3⁺ + H + 2 e⁻", "note": "The methods disagree on the spin of RuHF3: the triplet is lower in PBE0-D3(BJ) and r²SCAN-D4, by up to 0.10 eV. The relaxed RuHF3 is taken as the singlet in every method. The methods disagree on the spin of RuF3⁺: the quintet is lower in PBE0-D3(BJ) and r²SCAN-D4, by up to 0.10 eV. The relaxed RuF3⁺ is taken as the triplet in every method.", "ωB97M-V": 13.03, "PBE0-D3(BJ)": 12.74, "r²SCAN-D4": 12.63, "B2GP-PLYP-D3(BJ)": 12.82, "CCSD(T)": 13.01}], "agreement": {"margin": 0.05, "all methods": {"on_each_member's_sign": {"agree": 3, "disagree": 0}, "on_each_pair's_order": {"agree": 2, "disagree": 1}}, "PBE0-D3(BJ) against ωB97M-V": {"on_each_member's_sign": {"agree": 3, "disagree": 0}, "on_each_pair's_order": {"agree": 2, "disagree": 1}, "mean_difference": -0.123, "mean_absolute_difference_as_percent_of_the_mean_size": 1.0, "mean_absolute_difference_in_changes_between_members_as_percent_of_their_mean_size": 11.6}, "r²SCAN-D4 against ωB97M-V": {"on_each_member's_sign": {"agree": 3, "disagree": 0}, "on_each_pair's_order": {"agree": 2, "disagree": 1}, "mean_difference": -0.0533, "mean_absolute_difference_as_percent_of_the_mean_size": 2.3, "mean_absolute_difference_in_changes_between_members_as_percent_of_their_mean_size": 29.5}, "B2GP-PLYP-D3(BJ) against ωB97M-V": {"on_each_member's_sign": {"agree": 3, "disagree": 0}, "on_each_pair's_order": {"agree": 2, "disagree": 1}, "mean_difference": -0.0267, "mean_absolute_difference_as_percent_of_the_mean_size": 1.0, "mean_absolute_difference_in_changes_between_members_as_percent_of_their_mean_size": 14.3}, "CCSD(T) against ωB97M-V": {"on_each_member's_sign": {"agree": 3, "disagree": 0}, "on_each_pair's_order": {"agree": 2, "disagree": 0, "too_close_to_tell": 1}, "mean_difference": 0.12, "mean_absolute_difference_as_percent_of_the_mean_size": 1.1, "mean_absolute_difference_in_changes_between_members_as_percent_of_their_mean_size": 11.2}}}, {"quantity": "the threshold at 0 K of dissociative attachment, with the electron on what remains, in eV", "methods_and_checks": ["A threshold is the least energy that an electron has to bring for the parts at rest, with no barrier or resonance calculated, and a negative one means that the step gives out energy. Single points in PySCF, in a triple-zeta basis with diffuse functions (quadruple zeta for CCSD(T)), on ωB97X-D3(BJ) structures, with a shared spin–orbit shift and, unless the value is vertical, zero-point energy. A member may never have been made. Each ion has the lowest form that any start reached. Other isomers weren't searched for, and may lie lower. Thresholds of attachment aren't checked against measurements."], "members": [{"member": "e⁻ + RuH4 → RuH3⁻ + H", "note": "The triplet of RuH3⁻ lies too close to its singlet to be sure of its spin.", "ωB97M-V": 1.82, "PBE0-D3(BJ)": 1.85, "r²SCAN-D4": 1.88, "B2GP-PLYP-D3(BJ)": 1.94, "CCSD(T)": 1.89}, {"member": "e⁻ + RuH2F2 → RuHF2⁻ + H", "ωB97M-V": 0.35, "PBE0-D3(BJ)": 0.47, "r²SCAN-D4": 0.69, "B2GP-PLYP-D3(BJ)": 0.4, "CCSD(T)": 0.42}, {"member": "e⁻ + RuHF3 → RuF3⁻ + H", "note": "The methods disagree on the spin of RuHF3: the triplet is lower in PBE0-D3(BJ) and r²SCAN-D4, by up to 0.10 eV. The relaxed RuHF3 is taken as the singlet in every method.", "ωB97M-V": -0.68, "PBE0-D3(BJ)": -0.65, "r²SCAN-D4": -0.37, "B2GP-PLYP-D3(BJ)": -0.79, "CCSD(T)": -0.8}], "agreement": {"margin": 0.05, "all methods": {"on_each_member's_sign": {"agree": 3, "disagree": 0}, "on_each_pair's_order": {"agree": 3, "disagree": 0}}, "PBE0-D3(BJ) against ωB97M-V": {"on_each_member's_sign": {"agree": 3, "disagree": 0}, "on_each_pair's_order": {"agree": 3, "disagree": 0}, "mean_difference": 0.06, "mean_absolute_difference_as_percent_of_the_mean_size": 6.3, "mean_absolute_difference_in_changes_between_members_as_percent_of_their_mean_size": 3.6}, "r²SCAN-D4 against ωB97M-V": {"on_each_member's_sign": {"agree": 3, "disagree": 0}, "on_each_pair's_order": {"agree": 3, "disagree": 0}, "mean_difference": 0.237, "mean_absolute_difference_as_percent_of_the_mean_size": 24.9, "mean_absolute_difference_in_changes_between_members_as_percent_of_their_mean_size": 11.2}, "B2GP-PLYP-D3(BJ) against ωB97M-V": {"on_each_member's_sign": {"agree": 3, "disagree": 0}, "on_each_pair's_order": {"agree": 3, "disagree": 0}, "mean_difference": 0.02, "mean_absolute_difference_as_percent_of_the_mean_size": 9.8, "mean_absolute_difference_in_changes_between_members_as_percent_of_their_mean_size": 9.2}, "CCSD(T) against ωB97M-V": {"on_each_member's_sign": {"agree": 3, "disagree": 0}, "on_each_pair's_order": {"agree": 3, "disagree": 0}, "mean_difference": 0.00667, "mean_absolute_difference_as_percent_of_the_mean_size": 9.1, "mean_absolute_difference_in_changes_between_members_as_percent_of_their_mean_size": 7.6}}}]}